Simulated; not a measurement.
{"formula": "C3H4EuN4O3", "space_group": "P2_1/c", "property": "band gap", "method": {"name": "HSE06, without phonons or spin–orbit coupling", "program": "our DFT code", "known_error": "In our tests on three rock-salt chalcogenides of divalent europium, HSE06's gap was 1 to 1.5 eV narrower than the measured one, and we have no test on its other compounds."}, "notes": ["With divalent europium this gap depends on the code: VASP's is usually about 0.3 eV narrower than our DFT code's.", "HSE06 with spin–orbit coupling isn't set up here for magnets.", "Coordinates of k are in the reciprocal axes of the conventional cell.", "The remaining notes are on the crystal's structure and ground state.", "r²SCAN can make the volume of a compound of divalent Eu 5% too small.", "r²SCAN puts europium's filled 4f states too high, so the real gap may be much wider than r²SCAN's.", "r²SCAN+rVV10 can choose the wrong magnetic order, or give one to a crystal that really has none."], "caution": "The crystal's structure or ground state is in some doubt; see the notes after the results.", "values": {"band_gap_eV": 2.8, "gap_type": "direct", "valence_top_at": "Γ", "conduction_bottom_at": "Γ", "least_direct_gap_eV": 2.8, "band_gap_with_spin_orbit_eV": null}, "structure": {"cell": {"a": 7.723, "b": 6.994, "c": 12.868, "beta": 99.23}, "sites": [["Eu", "4e", 0.0071, 0.223, 0.1957], ["C", "4e", 0.1575, 0.6322, 0.0748], ["C", "4e", 0.1809, 0.13, 0.9605], ["C", "4e", 0.3861, 0.5531, 0.7883], ["O", "4e", 0.1775, 0.7131, 0.9946], ["O", "4e", 0.2212, 0.5339, 0.7705], ["O", "4e", 0.2144, 0.1601, 0.0542], ["N", "4e", 0.1401, 0.5518, 0.1538], ["N", "4e", 0.1489, 0.0998, 0.8687], ["N", "4e", 0.4691, 0.5903, 0.8862], ["N", "4e", 0.4815, 0.538, 0.7105], ["H", "4e", 0.3924, 0.6257, 0.94], ["H", "4e", 0.3859, 0.0301, 0.7747], ["H", "4e", 0.4045, 0.1338, 0.6016], ["H", "4e", 0.417, 0.005, 0.1399]], "relaxed_in": "r²SCAN+rVV10", "starting_structure": "a calculated one from the Open Quantum Materials Database"}, "ground_state": {"method": "r²SCAN+rVV10", "program": "our DFT code", "energy_above_hull_meV_per_atom": 79, "band_gap_eV": 0.63, "magnetic_order": "ferromagnetic", "kind_of_order_is_decided_in_this_method": false}, "notes_on_the_results": {"notes": ["Both edges belong to the majority spin.", "The valence bands are as high at the zone-boundary point k = (0.5, 0, 0), to within 0.01 eV.", "The remaining notes are on the crystal's structure and ground state.", "The magnetic order is undecided, since the lowest states are too close to rank with confidence."]}, "run_times": {"this_property": ["Our DFT code, HSE06 single point with band energies (60 atoms, 12 k-points, bands at 6 k-points, spin-polarised): 72 s on 32 vCPUs (AMD EPYC)."]}}